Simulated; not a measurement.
{"step": "Si• + H₂O → Si–OH + H", "site": "a dangling bond on Si, backed by two Si and one O", "place": "1.2 Å into the Si from interface 1, Si(001) under SiO₂", "stack": "SiO₂ on Si(001)", "series": ["a molecule that passivates one dangling bond and frees an H atom (at H133, a dangling bond on Si, backed by two Si and one O) in a stack of SiO₂ on Si(001), by the molecule", "the step X• + H₂O → X–OH + H (X is the site's own atom), at the dangling bonds in a stack of SiO₂ on Si(001)"], "model": "The clean cell has 258 atoms and is 12.2 × 12.2 Å in the plane. It repeats 18 Å of Si and 12 Å of amorphous SiO₂, with no vacuum. In the plane the Si has r²SCAN's lattice constant (a = 5.444 Å). The film is one small, fully bonded network of about 2.3 g/cm³, which stands in for the glass. The channel's atoms with one, two and three bonds to O number 2, 6 and 2 at interface 1, and 4, 5 and 2 at interface 2. The cell is one of 48 networks that were annealed by switching bonds under a model of springs, with six H atoms on chosen sorts of site. The learned potential PET-MAD relaxed the lowest, and r²SCAN chose among eight for a low energy, a clean gap, a small field in the channel and a usual density. The cell was aged until 47 anneals and pushes with PET-MAD proposed nothing that r²SCAN put 0.01 eV lower. r²SCAN then relaxed its atoms and its period. A real interface has many local structures, and this is only one.", "method": "Plane-wave PAW DFT in our DFT code, with waves that fade out about a cutoff of 510 eV and end at 561, the one k-point (¼, ¼, ¼) and 0.01 eV of Gaussian smearing. A model of springs sketched routes for this step, with its possible partners and the sides from which they meet. PET-MAD and another learned potential followed those, and proposed 8 routes. The meta-GGA r²SCAN took a single point at each one's top, and relaxed the ends of the lowest 5, with all atoms free in a fixed lattice. It ran a climbing-image nudged elastic band of five inner images on 3 of them, and the one with about the lowest top is given, with a preference for the named bonds and for low ends. The screened hybrid HSE06 then relaxed that route's ends and band again. The values in the double range-separated hybrid HISS and the long-range corrected hybrid LC-ωPBE are single points on HSE06's structures. The values in r²SCAN+rVV10 and the GGA RPBE are single points on r²SCAN's structures. The periodic images of each stage's fitted dipole are removed by this study's own model of layered dielectrics. Every functional's start, top and end were solved with a search for lower electronic states. This is one step at one site of one model, and another mechanism can be lower. The energies have no vibrations, tunnelling or temperature.", "known_errors": "Against 10 measured activation energies of H₂'s reaction with dangling bonds and of the H's loss, with zero-point terms, HSE06 was 0.35 eV off on average (16% of their size). That missed our marks, but beat predicting no change between like cases. The others' mean misses were: HISS 0.36 eV (17%), r²SCAN 0.39 eV (18%). At the Si and Ge of a channel, its barriers counted from H₂ in the gas were on average 0.33 eV too low (21%), and its energies to free an H atom 0.48 eV too high (18%). Some of the measured barriers count from H₂ dissolved in the oxide, which could move that first error by 0.1 eV (6%) either way. Those are all in Si, SiGe, SiC or SiO₂, and no other material's, passivant's or step's energy was checked. In 162 cases drawn at random, a wider search from another seed found a top over 0.1 eV lower in r²SCAN for 11, by up to 1.05 eV (65% of its barrier). In 124 cases, VASP's r²SCAN barrier on the same structures differed by 0.01 eV on average (0.9%). A site alone was relaxed once from the clean stack's structure, with no search for lower forms. ", "notes": ["In HSE06 and r²SCAN the H that is given off ends bonded to Si124, and not as a free atom.", "In HSE06 and r²SCAN the program warned that an end may lie above its minimum, which would make the barrier from it too low.", "In HSE06 the path passes a well of at least 0.36 eV, so it is more than one step, and only one of its tops was climbed.", "In HSE06 the path dips at least 0.28 eV under its start on that side of the top, so the barrier from that dip is higher.", "In r²SCAN the path passes a well of at least 0.35 eV, so it is more than one step, and only one of its tops was climbed.", "In r²SCAN the path dips at least 0.27 eV under its start on that side of the top, so the barrier from that dip is higher."], "conventions": "The reaction energy is the end's less the start's. Each is this route's own local minimum, with the reactants or the products side by side, and their lowest form can lie well under it. Atoms keep their numbers in the clean stack, but for added ones and the site's own H, which follow those, and z runs across the layers. Each near atom is given in one periodic image, so a bond may cross the cell's edge. An IAO charge is an atom's charge in our DFT code's intrinsic atomic orbitals.", "bonds_in_HSE06": {"broken": ["Si113–Si124", "O259–H261"], "formed": ["Si124–H261", "Si128–O259"]}, "barrier_eV": {"HSE06": 0.59, "HISS": 0.71, "LC-ωPBE": 0.69, "r²SCAN": 0.55, "r²SCAN+rVV10": 0.55, "RPBE": 0.49}, "reverse_barrier_eV": {"HSE06": 1.24, "HISS": 1.38, "LC-ωPBE": 1.36, "r²SCAN": 1.29, "r²SCAN+rVV10": 1.27, "RPBE": 1.18}, "reaction_energy_eV": {"HSE06": -0.65, "HISS": -0.68, "LC-ωPBE": -0.66, "r²SCAN": -0.75, "r²SCAN+rVV10": -0.72, "RPBE": -0.69}, "eV over the neutral dangling bond alone and H₂O in the gas": {"start": {"HSE06": -0.12, "HISS": -0.18, "LC-ωPBE": -0.16, "r²SCAN": -0.32, "r²SCAN+rVV10": -0.52, "RPBE": 0.28}, "top": {"HSE06": 0.47, "HISS": 0.53, "LC-ωPBE": 0.53, "r²SCAN": 0.23, "r²SCAN+rVV10": 0.04, "RPBE": 0.77}, "end": {"HSE06": -0.77, "HISS": -0.86, "LC-ωPBE": -0.83, "r²SCAN": -1.07, "r²SCAN+rVV10": -1.24, "RPBE": -0.41}}, "agreement_of_the_functionals": {"spread_of_the_barrier": "0.22 eV, or 37% of HSE06's barrier", "all_give_the_reaction_energy_one_sign": true}, "paths": {"HSE06": {"distance_along_it_angstrom": [0.0, 1.87, 4.68, 6.46, 8.18, 9.86, 11.86], "uncorrected_energy_eV": [0.0, 0.08, -0.19, -0.28, 0.59, -0.39, -0.65], "lengths_angstrom": {"Si113–Si124": [2.38, 2.38, 2.38, 2.38, 2.38, 2.36, 3.0], "Si124–H261": [3.41, 3.57, 4.4, 4.39, 4.06, 2.81, 1.53], "Si128–O259": [3.12, 2.92, 1.86, 1.87, 1.73, 1.63, 1.63], "O259–H261": [0.96, 0.96, 0.98, 0.98, 1.26, 2.47, 2.97]}}, "r²SCAN": {"distance_along_it_angstrom": [0.0, 1.85, 4.61, 6.49, 8.24, 9.98, 12.04], "uncorrected_energy_eV": [0.0, 0.08, -0.17, -0.27, 0.54, -0.46, -0.75], "lengths_angstrom": {"Si113–Si124": [2.38, 2.38, 2.39, 2.39, 2.39, 2.37, 2.96], "Si124–H261": [3.43, 3.57, 4.39, 4.38, 4.06, 2.79, 1.53], "Si128–O259": [3.11, 2.92, 1.86, 1.86, 1.74, 1.63, 1.63], "O259–H261": [0.97, 0.97, 0.99, 0.99, 1.25, 2.59, 2.99]}}}, "hydrogen's_vibrations_in_r²SCAN": {"moving_atoms_with_all_others_held": ["H261"], "harmonic_modes_per_cm": {"start": [449, 1166, 3596], "top": ["1118i", 600, 962], "end": [599, 672, 1896]}, "zero_point_energy_to_add_eV": {"barrier": {"H": -0.226, "D": -0.16}, "reverse_barrier": {"H": -0.099, "D": -0.07}, "reaction_energy": {"H": -0.127, "D": -0.09}}}, "rates": {"about": "Estimates as (kT/h) exp(−barrier/kT), with any zero-point term above, and with no entropy or tunnelling. They are for atoms that already lie as at that end, so the supply of a reactant isn't in them. A barrier under 0.15 eV has none, nor has a path with no top between its ends, or an end that is held or that lies over a dip. The isotope ratio is from the harmonic partition functions of the modes above. An error of 0.1 eV is a factor of 18 at 125 °C, and of 6 at 400 °C.", "reverse at 125 °C": {"log10_per_second": {"HSE06": -1.5, "HISS": -3.3, "LC-ωPBE": -3.0, "r²SCAN": -2.2, "r²SCAN+rVV10": -1.9, "RPBE": -0.8}, "spread_in_decades": 2.5, "rate_over_that_with_D_for_every_moving_H": 2.5}, "reverse at 400 °C": {"log10_per_second": {"HSE06": 4.6, "HISS": 3.6, "LC-ωPBE": 3.7, "r²SCAN": 4.2, "r²SCAN+rVV10": 4.4, "RPBE": 5.1}, "spread_in_decades": 1.5, "rate_over_that_with_D_for_every_moving_H": 1.8}}, "electrons_in_HSE06": {"gap of Si, eV": 1.13, "start": {"iao_charges": {"O259": -0.78, "H260": 0.4, "H261": 0.39, "Si128": 0.55}, "hirshfeld_spins": {"Si128": 0.56}, "localised orbitals over the valence edge of Si": [{"eV": 0.1, "spin": "up", "filling": 1.0, "largest_shares": {"Si128": 0.4, "Si112": 0.08, "Si117": 0.07}}]}, "top": {"iao_charges": {"O259": -0.7, "H260": 0.43, "H261": 0.14, "Si128": 1.01}, "hirshfeld_spins": {"H261": 0.22, "Si129": 0.18, "O259": 0.15, "Si118": 0.06}, "localised orbitals over the valence edge of Si": [{"eV": 0.63, "spin": "up", "filling": 1.0, "largest_shares": {"H261": 0.32, "O259": 0.11, "Si129": 0.1, "Si118": 0.06}}]}, "end": {"iao_charges": {"O259": -0.82, "H260": 0.4, "H261": -0.11, "Si128": 1.09}, "hirshfeld_spins": {"Si113": 0.39, "Si124": 0.07}, "localised orbitals over the valence edge of Si": [{"eV": 0.88, "spin": "down", "filling": 0.0, "largest_shares": {"Si113": 0.33, "Si124": 0.06, "H261": 0.05, "Si123": 0.05}}]}}, "ends_in_HSE06": {"start": [{"atom": "O259", "bonds_angstrom": {"H260": 0.961, "H261": 0.965}, "bond_angles_degrees": [107.0]}, {"atom": "H260", "bonds_angstrom": {"O259": 0.961}}, {"atom": "H261", "bonds_angstrom": {"O259": 0.965}}, {"atom": "Si128", "bonds_angstrom": {"O181": 1.643, "Si112": 2.32, "Si117": 2.327}, "bond_angles_degrees": [104.3, 105.0, 113.7]}], "end": [{"atom": "O259", "bonds_angstrom": {"H260": 0.96, "Si128": 1.629}, "bond_angles_degrees": [120.0]}, {"atom": "H260", "bonds_angstrom": {"O259": 0.96}}, {"atom": "H261", "bonds_angstrom": {"Si124": 1.526}}, {"atom": "Si128", "bonds_angstrom": {"O259": 1.629, "O181": 1.631, "Si112": 2.326, "Si117": 2.333}, "bond_angles_degrees": [104.2, 104.6, 108.1, 112.3, 112.7, 114.5]}]}, "near_atoms_in_HSE06_angstrom": {"start": {"H261": [-1.13, -0.07, 1.52], "O259": [-1.55, -0.88, 1.2], "H260": [-1.49, -1.52, 1.92], "Si129": [-0.7, 2.17, -0.35], "O216": [-0.4, 1.73, 1.21], "Si128": [0.71, -2.13, -0.55], "Si118": [-2.44, 0.99, -1.47], "Si117": [-1.21, -2.51, -1.8], "Si112": [2.52, -1.42, -1.82], "Si153": [0.07, 2.77, 2.38], "O181": [1.16, -3.61, 0.0], "O256": [3.87, -0.63, 0.98], "O213": [1.0, -0.52, 3.96], "Si124": [-4.05, -0.36, -0.22], "Si127": [-3.14, -2.63, -0.46], "O221": [-1.55, 0.13, 3.97], "O239": [-2.72, -3.42, 0.93], "Si162": [-0.47, -0.94, 4.5], "O199": [-0.93, -2.37, 3.9], "O232": [-3.93, 0.72, 2.98], "Si145": [-3.04, 0.66, 4.33], "Si148": [-4.96, -0.06, 1.99], "Si130": [1.68, -5.11, -0.35], "O255": [-1.74, -4.71, 2.96], "Si159": [-1.47, -3.85, 4.3], "O176": [-5.24, -1.55, 2.62], "Si113": [-5.99, -0.29, -1.6]}, "top, those over 0.1 Å from the start": {"H261": [0.0, 0.0, 0.0], "O259": [0.44, -1.03, 0.58], "H260": [-0.15, -1.26, 1.32], "Si129": [-0.66, 2.03, -0.29], "O216": [-0.42, 1.78, 1.33], "Si128": [0.71, -2.19, -0.68], "O221": [-1.61, 0.08, 3.89]}, "end, those over 0.1 Å from the start": {"H261": [-2.35, -0.39, 1.0], "O259": [0.53, -1.06, 0.67], "H260": [-0.34, -0.95, 1.08], "Si124": [-3.59, -0.41, 0.11], "O221": [-1.61, 0.06, 3.9], "O239": [-2.62, -3.49, 0.91], "O232": [-4.03, 0.73, 3.08]}}, "other_routes_in_r²SCAN": ["Its top lies 0.06 eV under the given one's, and in it Si128–O259 doesn't change as named.", "Its top lies 0.06 eV under the given one's, and in it Si128–O259 doesn't change as named."], "run_times": ["r²SCAN relaxation in our DFT code (258 atoms): 66 s on 16 vCPUs (AMD EPYC).", "r²SCAN single point with a search for lower states in our DFT code, 5 runs (257 to 260 atoms): 119 to 378 s each on 16 vCPUs (AMD EPYC, Intel Xeon).", "sketches of the reaction's routes from a model of springs: 5 s on 2 vCPUs (AMD EPYC).", "searches for saddles and their ends with a learned potential, and not DFT (260 atoms): 113 s on one shared H100.", "r²SCAN single point in our DFT code, 8 runs (260 atoms): 65 to 183 s each on 16 vCPUs (AMD EPYC, Intel Xeon).", "r²SCAN relaxation of a reaction's end in our DFT code, 19 runs (257 to 260 atoms): 109 to 866 s each on 16 vCPUs (AMD EPYC, Intel Xeon).", "search of the reaction's routes with the learned potential PET-MAD (260 atoms): 884 s on 16 vCPUs (Intel Xeon).", "r²SCAN elastic band in our DFT code, 2 runs (260 atoms): 1,626 to 2,273 s each on 32 vCPUs (AMD EPYC).", "r²SCAN elastic band in our DFT code (260 atoms): 150 s on one H100.", "HSE06 relaxation in our DFT code (258 atoms): 20 s on one H100.", "HSE06 single point with a search for lower states in our DFT code, 5 runs (257 to 260 atoms): 33 to 56 s each on one H200.", "HSE06 relaxation of a reaction's end in our DFT code, 3 runs (257 to 260 atoms): 21 to 23 s each on one H200.", "HSE06 elastic band in our DFT code (260 atoms): 323 s on one H200.", "HISS single point with a search for lower states in our DFT code, 5 runs (257 to 260 atoms): 47 to 71 s each on one H200.", "RPBE single point with a search for lower states in our DFT code, 5 runs (257 to 260 atoms): 65 to 198 s each on 16 vCPUs (AMD EPYC).", "r²SCAN+rVV10 single point with a search for lower states in our DFT code, 5 runs (257 to 260 atoms): 100 to 473 s each on 16 vCPUs (AMD EPYC, Intel Xeon).", "LC-ωPBE single point with a search for lower states in our DFT code, 5 runs (257 to 260 atoms): 83 to 144 s each on one H200.", "r²SCAN displacements of hydrogen in our DFT code, 3 runs (260 atoms): 278 to 675 s each on 16 vCPUs (AMD EPYC, Intel Xeon)."]}